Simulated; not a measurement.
{"formula": "Sr2MgAl3Ge4", "space_group": "P-4m2", "property": "plasma frequency and Fermi velocity", "method": {"name": "r²SCAN", "program": "The DFT code and BoltzTraP2 26.3.1", "known_error": "In our tests on 28 metals, its plasma frequencies missed the measured ones by 13% in the median and were mostly too high, most of all in the magnets Fe and FeSn, at 1.7 and 2.6 times the measured."}, "notes": ["BoltzTraP2 interpolated the bands from 600 irreducible k-points. The sums over the Fermi surface are at 300 K, without spin–orbit coupling. The plasma frequency is Drude's, unscreened. All electrons are taken to have one mean free path λ, which isn't calculated. Correlations that make electrons heavier are left out."], "structure": {"cell": {"a": 4.676, "c": 10.164}, "sites": [["Sr", "2g", 0, 0.5, 0.2654], ["Mg", "1a", 0, 0, 0], ["Al", "1b", 0.5, 0.5, 0], ["Al", "2g", 0, 0.5, 0.6142], ["Ge", "1c", 0.5, 0.5, 0.5], ["Ge", "1d", 0, 0, 0.5], ["Ge", "2g", 0, 0.5, 0.8651]], "relaxed_in": "r²SCAN", "starting_structure": "a calculated one from the Alexandria database"}, "values": {"plasma_frequency_eV": 5.37, "rms_fermi_velocity_1e5_m_per_s": 9.55, "resistivity_times_mean_free_path_1e-16_ohm_m2": 17.9, "lowest_plasma_frequency_eV": 1.55, "highest_plasma_frequency_eV": 6.48, "resistivity_times_mean_free_path_along_best_axis_1e-16_ohm_m2": 12.6, "resistivity_times_mean_free_path_along_worst_axis_1e-16_ohm_m2": 111}, "ground_state": {"method": "r²SCAN", "program": "dft", "energy_above_hull_meV_per_atom": 105, "magnetic_order": "none"}, "notes_on_the_results": {"notes": ["The plasma frequency is 6.48 eV in the ab plane and 1.55 along c, with a root mean square of 5.37. On their own k-mesh, these sums have 0.27 states per eV and atom at the Fermi level.", "The resistivity times λ is 12.6 × 10⁻¹⁶ Ω m² in the ab plane and 111 along c, with a harmonic mean of 17.9."]}, "run_times": {"this_property": ["r²SCAN single point with band energies (10 atoms, 196 k-points, bands at 50 k-points): 25 s on 4 vCPUs (AMD EPYC).", "r²SCAN single point with band energies, 6 runs (10 atoms, 196 k-points): from 10 s (bands at 105 k-points) to 23 s (bands at 600 k-points) on 16 vCPUs (AMD EPYC), summing to 1.7 min.", "BoltzTraP2, band interpolation and Boltzmann transport, 4 runs (10 atoms, 5 bands): from 9 s (50 irreducible k-points) to 11 s (105 irreducible k-points) on 4 vCPUs (AMD EPYC), summing to 39 s.", "Together these used 31 vCPU-minutes."]}}